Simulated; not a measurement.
{"formula": "Ca3Au4Al2", "space_group": "C2/m", "property": "orbital make-up of the electronic states", "method": {"name": "r²SCAN, with Löwdin's projections of the states", "program": "our DFT code", "known_error": "In our tests on 61 crystals, our DFT code and VASP agreed within 0.05 eV on a centre and 1 point on a share nine times in ten, but another choice of orbitals often changes a share by 10 to 60% of itself, and typically moves a centre by 0.1 eV, or by 0.3 for an early metal's d and 0.7 for a metal's p."}, "notes": ["Our DFT code projects the states on free atoms' orbitals, made orthogonal by Löwdin's method, and our own script averages over energy, so counts and shares are approximate.", "A shell's centre is the mean energy of the middle 80% of its filled states, over all its element's atoms, and its marks are the means around their 10% and 90% points. Its count includes its share of the bonds, so a formally empty shell has one too.", "Energies are from the Fermi level, and states are counted down to −12 eV, or −17 for Al 3p. A shell may have gaps between its marks, so its centre is a mean and needn't be a level. Weight in a distant band can pull a mark far out, and the centre too.", "Densities of states are of both spins, and are converged to about 5%, except beside narrow peaks and in dips. Those at the Fermi level are averaged over about 0.1 eV, so beside a steep edge they take in its tail.", "The rest of the states lies in shells that aren't named, such as most elements' outer s, or in no orbital, as between the atoms. Most metals' empty p shells aren't projected on, so their neighbours' counts and shares take in part of that weight.", "The empty d shell of Ca is projected on for the shares, and not for the counts.", "The d shell of Ca is wide enough to take in part of the neighbours' states, so its weight at the Fermi level can be too high.", "These states are calculated without spin–orbit coupling, which would split Au 5d."], "structure": {"cell": {"a": 11.108, "b": 4.489, "c": 8.715, "beta": 113.47}, "sites": [["Ca", "2a", 0, 0, 0], ["Ca", "4i", 0.3678, 0, 0.3036], ["Au", "4i", 0.0924, 0, 0.4153], ["Au", "4i", 0.2809, 0, 0.9196], ["Al", "4i", 0.332, 0, 0.6584]], "relaxed_in": "r²SCAN", "starting_structure": "a calculated one from the Alexandria database"}, "values": {"filled_shells": {"Au 5d": {"electrons_per_atom": 9.7, "centre_eV": -4.99, "lower_mark_eV": -5.9, "upper_mark_eV": -3.9}, "Al 3p": {"electrons_per_atom": 2.7, "centre_eV": -2.8, "lower_mark_eV": -6.2, "upper_mark_eV": -0.3}}, "states_at_the_fermi_level_per_eV_per_atom": 0.5, "mean_states_per_eV_per_atom_in_ranges_from_the_fermi_level": {"−1.5 to 0 eV": 0.39, "−0.3 to 0 eV": 0.51, "0 to 0.3 eV": 0.46, "0 to 1.5 eV": 0.44}, "shares_at_the_fermi_level_percent": {"Al 3p": 36, "Ca 3d": 28, "Au 5d": 7, "the rest": 29}, "states_at_the_fermi_level_per_eV_per_atom_of_its_element": {"Ca 3d": 0.42, "Au 5d": 0.076, "Al 3p": 0.81}}, "ground_state": {"method": "r²SCAN", "program": "our DFT code", "energy_above_hull_meV_per_atom": 6, "magnetic_order": "none"}, "notes_on_the_results": {"notes": ["Within 1.5 eV of the Fermi level the density of states, per eV and atom and averaged over about 0.1 eV, is highest (0.53) at +0.70 eV. Within 1.5 eV of the Fermi level it is lowest (0.31) at −1.05 eV."]}, "run_times": {"this_property": ["Our DFT code, r²SCAN single point with density of states, 2 runs (9 atoms, 9×9×9 k-mesh, 17×17×17 k-mesh for the density of states): 78 to 94 s each on 16 vCPUs (AMD EPYC).", "Of these, the runs added for the analysis of the shells (methods run: r²SCAN) used 21 vCPU-minutes.", "Of these, the runs added for the analysis of the Fermi level (methods run: r²SCAN) used 25 vCPU-minutes.", "A calculation may also rest on runs that weren't added for it."]}}